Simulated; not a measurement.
{"formula": "Y2PdGa", "space_group": "P2_1/m", "property": "Bader charges", "method": {"name": "r²SCAN, with Bader's analysis of the density", "program": "our DFT code", "known_error": "In our tests on over 100 crystals, our DFT code's and VASP's mean charges of an element differed by 0.01 e in the median, and by about 0.3 e at most, in perchlorates, where our DFT code's match a calculation with all the electrons."}, "notes": ["A Bader charge is not an oxidation state: in a salt it's usually smaller, and in an alloy it also counts how the atoms share the space.", "Our own script averages the atoms' charges, and gives any maximum of the density on a bond between two like atoms of a non-metal or metalloid to those atoms.", "Electrons between the atoms, as in an electride, count as an atom's unless the density has a maximum there."], "values": {"mean_charges_e": {"Y": 1.6, "Pd": -1.84, "Ga": -1.36}, "mean_basin_volumes_Å3": {"Y": 17.1, "Pd": 29.8, "Ga": 28.4}}, "structure": {"cell": {"a": 5.924, "b": 4.481, "c": 7.485, "beta": 111.75}, "sites": [["Y", "2e", 0.1803, 0.25, 0.4142], ["Y", "2e", 0.7176, 0.25, 0.927], ["Pd", "2e", 0.1597, 0.25, 0.7946], ["Ga", "2e", 0.6208, 0.25, 0.2979]], "relaxed_in": "r²SCAN", "starting_structure": "a calculated one from the Alexandria database"}, "ground_state": {"method": "r²SCAN", "program": "our DFT code", "energy_above_hull_meV_per_atom": 45, "magnetic_order": "none"}, "run_times": {"this_property": ["Our DFT code, r²SCAN single point with Bader charges (8 atoms, 490 k-points): 13 s on 16 vCPUs (AMD EPYC)."]}}